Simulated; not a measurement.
{"formula": "ZrNbCAs", "space_group": "P-3m1", "property": "relaxed structure and formation energy", "method": {"name": "r²SCAN", "program": "dft", "known_error": "On compounds other than oxides and halides in our tests, it missed measured formation enthalpies by 0.06 eV per atom and volumes by 1.6% on average. Its competing phases and elements may have used any of our builds. Put on one zero, their energies agreed within 0.13 meV per atom in nine of ten, but about one magnetic run in fifty ended in another state."}, "notes": ["A learned potential took the relaxation's first steps, and DFT finished it. No distortion of lower symmetry was looked for, except any that an order of spins or orbitals brings, so the crystal may be unstable against one.", "The hull is built from a list of measured and predicted phases of these elements, in the same method. Most of those were relaxed by a learned potential and then loosely by DFT, which in a few left the potential's cell as it was.", "In our tests the cohesive energies of 22 transition metals missed by 0.4 eV per atom on average, and a compound carries its elements' errors in proportion.", "The states at the Fermi level are averaged over about 0.1 eV.", "A label such as C1 counts that element's sites, in the structure's order.", "The formation energy is relative to ω-Zr (lower in r²SCAN than its usual form), bcc Nb, graphite and black As (not its usual form).", "Our list of phases has no other structure of this formula, so none was compared."], "structure": {"cell": {"a": 3.396, "c": 12.281}, "sites": [["Zr", "2d", "1/3", "2/3", 0.1028], ["Nb", "2d", "1/3", "2/3", 0.4091], ["C", "1a", 0, 0, 0], ["C", "1b", 0, 0, 0.5], ["As", "2d", "1/3", "2/3", 0.7379]], "relaxed_in": "r²SCAN", "before_relaxation": {"source": "a calculated one from the Open Quantum Materials Database", "space_group": "P-3m1", "cell": {"a": 3.396, "c": 12.4}, "sites": [["Zr", "2d", "1/3", "2/3", 0.1021], ["Nb", "2d", "1/3", "2/3", 0.4088], ["C", "1a", 0, 0, 0], ["C", "1b", 0, 0, 0.5], ["As", "2d", "1/3", "2/3", 0.7383]]}}, "values": {"formation_energy_eV_per_atom": -0.971, "energy_above_hull_meV_per_atom": 17, "cohesive_energy_eV_per_atom": 6.62, "band_gap_eV": 0.0, "states_at_fermi_level_per_eV_per_atom": 0.18, "unenhanced_sommerfeld_coefficient_mJ_per_K2_per_mol_of_atoms": 0.42, "density_g_per_cm3": 7.34, "volume_Å3_per_atom": 15.33, "magnetic_order": "none", "dimensions_of_bonding": 3, "is_polar": false, "nearest_neighbours_Å": {"Nb–C": 2.26, "Zr–C": 2.33, "Nb–As": 2.66}, "neighbours": {"Zr": "3 C at 2.33 Å, 3 As at 2.77 Å and 9 Zr (3 at 3.20 and 6 at 3.40 Å) [ZrC₃As₃ octahedron, angles 76 to 95°]", "Nb": "3 C at 2.26 Å, 3 As at 2.66 Å and 9 Nb (3 at 2.97 and 6 at 3.40 Å) [NbC₃As₃ octahedron, angles 79 to 98°]", "C1": "6 Zr at 2.33 Å", "C2": "6 Nb at 2.26 Å", "As": "3 Nb at 2.66 Å and 3 Zr at 2.77 Å"}, "shortest_distances_of_other_pairs_Å": {"Zr–Nb": 3.76}, "lowest_mixture_of_other_formulas": [{"formula": "ZrAs", "space_group": "P6_3/mmc", "share_of_atoms": 0.5, "formation_energy_eV_per_atom": -1.332, "structure_is_from": "the Materials Project"}, {"formula": "Nb6C5", "space_group": "P3_112", "share_of_atoms": 0.458, "formation_energy_eV_per_atom": -0.702, "structure_is_by_analogy": true}, {"formula": "C", "share_of_atoms": 0.042}], "energy_above_that_mixture_meV_per_atom": 17}, "notes_on_the_results": {"notes": ["Through its 3 C and 3 As, Zr shares a face with 1 Nb, edges with 9 Zr, and corners with 3 Zr (Zr–C–Zr 180°) and 6 Nb. Through its 3 C and 3 As, Nb shares a face with 1 Zr, edges with 9 Nb, and corners with 6 Zr and 3 Nb (Nb–C–Nb 180°).", "No lower state came from starting with parallel spins.", "Its electrons could fill whole bands, but these overlap the next by at least 0.85 eV."]}, "run_times": {"relaxation_and_ground_state": ["The learned potential PET-MAD, first guess at the structure, which DFT may not use (8 atoms): 15 s on 4 vCPUs (AMD EPYC).", "r²SCAN single point, 5 runs (8 atoms): from 7 s (98 k-points, spin-polarised) to 16 s (900 k-points) on 4 vCPUs (AMD EPYC), summing to 55 s.", "r²SCAN relaxation (8 atoms, 363 k-points, 6 steps): 8 s on 16 vCPUs (AMD EPYC).", "r²SCAN single point with band energies (8 atoms, 450 k-points, bands at 192 k-points): 10 s on 16 vCPUs (AMD EPYC).", "Together these used 9.5 vCPU-minutes."]}}